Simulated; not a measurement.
{"formula": "La4InGe", "space_group": "C2/c", "property": "relaxed structure and formation energy", "method": {"name": "r²SCAN", "program": "dft", "known_error": "On alloys and other crystals with few anions or none in our tests, it missed measured formation enthalpies by 0.05 eV per atom and volumes by 1.5% on average. Its competing phases and elements may have used any of our builds. Put on one zero, their energies agreed within 0.13 meV per atom in nine of ten, but about one magnetic run in fifty ended in another state."}, "notes": ["A learned potential took the relaxation's first steps, and DFT finished it. No distortion of lower symmetry was looked for, except any that an order of spins or orbitals brings, so the crystal may be unstable against one.", "The hull is built from a list of measured and predicted phases of these elements, in the same method. Most of those were relaxed by a learned potential and then loosely by DFT, which in a few left the potential's cell as it was.", "The states at the Fermi level are averaged over about 0.1 eV.", "A label such as La1 counts that element's sites, in the structure's order.", "The formation energy is relative to double hcp La, tetragonal In and diamond Ge.", "Our list of phases has no other structure of this formula, so none was compared.", "r²SCAN can give a metal moments that are too large, or that the real one lacks, and can choose the wrong order."], "caution": "Some of these results are doubtful; see the notes after them.", "structure": {"cell": {"a": 9.128, "b": 13.91, "c": 6.552, "beta": 109.2}, "sites": [["La", "8f", 0.1094, 0.1826, 0.0605], ["La", "8f", 0.2069, 0.4193, 0.3829], ["In", "4e", 0, 0.6197, 0.25], ["Ge", "4e", 0, 0.9972, 0.25]], "relaxed_in": "r²SCAN", "before_relaxation": {"source": "a calculated one from the Alexandria database", "space_group": "C2/c", "cell": {"a": 9.201, "b": 14.232, "c": 6.246, "beta": 110.76}, "sites": [["La", "8f", 0.1154, 0.1816, 0.0692], ["La", "8f", 0.204, 0.42, 0.3534], ["In", "4e", 0, 0.6202, 0.25], ["Ge", "4e", 0, 0.9982, 0.25]]}}, "values": {"formation_energy_eV_per_atom": -0.556, "energy_above_hull_meV_per_atom": 79, "cohesive_energy_eV_per_atom": 4.22, "band_gap_eV": 0.0, "states_at_fermi_level_per_eV_per_atom": 0.8, "unenhanced_sommerfeld_coefficient_mJ_per_K2_per_mol_of_atoms": 1.89, "density_g_per_cm3": 6.28, "volume_Å3_per_atom": 32.73, "magnetic_order": "antiferromagnetic", "kind_of_order_is_decided_in_this_method": false, "net_moment_μB_per_formula_unit": 0.0, "dimensions_of_bonding": 3, "is_polar": false, "nearest_neighbours_Å": {"La–Ge": 3.16, "La–In": 3.32}, "neighbours": {"La1": "2 Ge at 3.16 and 3.17 Å, 2 In at 3.37 and 3.48 Å and 8 La at 3.47 to 4.06 Å", "La2": "2 Ge at 3.17 and 3.26 Å, 3 In (1 at 3.32, 1 at 3.55 and 1 at 3.99 Å) and 8 La at 3.60 to 4.06 Å", "In": "10 La (8 at 3.32 to 3.55 and 2 at 3.99 Å)", "Ge": "8 La (2 at 3.16, 4 at 3.17 and 2 at 3.26 Å)"}, "shortest_distances_of_other_pairs_Å": {"Ge–Ge": 3.28}, "lowest_mixture_of_other_formulas": [{"formula": "La3In", "space_group": "P6_3/mmc", "share_of_atoms": 0.5, "formation_energy_eV_per_atom": -0.392, "structure_is_by_analogy": true}, {"formula": "La4Ge3", "space_group": "I-43d", "share_of_atoms": 0.389, "formation_energy_eV_per_atom": -0.974, "structure_is_by_analogy": true}, {"formula": "La5In3", "space_group": "I4/mcm", "share_of_atoms": 0.111, "formation_energy_eV_per_atom": -0.547, "structure_is_by_analogy": true}], "energy_above_that_mixture_meV_per_atom": 79}, "notes_on_the_results": {"notes": ["The La₃In in the mixture lies 6 meV per atom below a measured form, which is in space group Pm-3m (COD 1538828).", "The magnetic order is undecided, since the lowest states are too close to rank with confidence."]}, "run_times": {"relaxation_and_ground_state": ["The learned potential PET-MAD, first guess at the structure, which DFT may not use (12 atoms): 15 s on 4 vCPUs (AMD EPYC).", "r²SCAN single point (12 atoms, 24 k-points, spin-polarised): 24 s on 4 vCPUs (AMD EPYC).", "r²SCAN single point, 58 runs: from 5 s (12 atoms, 135 k-points, light settings) to 7.4 min (12 atoms, 135 k-points, spin-polarised, light settings) on 16 vCPUs, summing to 2.0 h.", "r²SCAN relaxation, 3 runs (spin-polarised): from 1.7 min (24 atoms, 48 k-points, 6 steps) to 3.3 min (12 atoms, 105 k-points, 8 steps) on 16 vCPUs (Intel Xeon), summing to 7.0 min.", "r²SCAN single point with band energies (24 atoms, 120 k-points, bands at 120 k-points, spin-polarised): 9.2 min on 16 vCPUs (Intel Xeon).", "Together these used 36 vCPU-hours."]}}